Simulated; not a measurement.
{"formula": "Ba3Sn2P4", "space_group": "P2_1/c", "property": "point defect", "of": {"defect": "P vacancy", "site": ["P", "4e", 0.0694, 0.6793, 0.1989]}, "method": {"name": "HSE06 supercell at one k-point, with the atoms held where r²SCAN+rVV10 left them after a search in PBEsol, and corrected for its size", "program": "VASP 6.6.1, with our DFT code for the band gap and the permittivities, and pydefect 0.10.1 for the correction"}, "notes": ["VASP then ran HSE06 on three of the defect's structures and on the perfect cell, with the atoms held. Those are the states that were stable in r²SCAN or might become so, and the hybrid hasn't tested any other charge. The valence-band top is the perfect cell's highest level, moved by r²SCAN's step from its k-point to the true top, and the gap of 1.3 eV is HSE06's by our DFT code. These values leave out spin–orbit coupling, which hardly changes the ground state's gap.", "A shallow level's depth isn't the hybrid's own, since the model takes its mass and permittivity from the study in r²SCAN."], "caution": "Some of these results are doubtful; see the notes after them.", "structure": {"cell": {"a": 7.906, "b": 19.331, "c": 7.878, "beta": 112.82}, "sites": [["Ba", "4e", 0.1813, 0.1955, 0.0515], ["Ba", "4e", 0.233, 0.0614, 0.5481], ["Ba", "4e", 0.2968, 0.688, 0.9302], ["Sn", "4e", 0.2276, 0.5055, 0.5542], ["Sn", "4e", 0.3542, 0.6203, 0.413], ["P", "4e", 0.0268, 0.5571, 0.7099], ["P", "4e", 0.0694, 0.6793, 0.1989], ["P", "4e", 0.4421, 0.1897, 0.8166], ["P", "4e", 0.4688, 0.072, 0.2811]], "relaxed_in": "r²SCAN+rVV10", "starting_structure": "a measured one from the Crystallography Open Database"}, "values": {"host_band_gap_eV": 1.34, "stable_charges": [1, 0], "further_charges_may_be_stable": true, "transition_levels": [{"charges": "+1/0", "above_valence_band_eV": 1.33, "below_conduction_band_eV": 0.02, "kind": "shallow donor"}]}, "ground_state": {"method": "r²SCAN+rVV10", "program": "our DFT code", "energy_above_hull_meV_per_atom": 0, "magnetic_order": "none"}, "notes_on_the_results": {"notes": ["Charges from +3 to −1 were calculated, in a supercell of 108 atoms whose images lie 13.1 Å apart. There, at one mean-value k-point, away from Γ, VASP relaxed nine defect structures with PBEsol, and then, with r²SCAN+rVV10, the best at each charge that the defect held. A relaxation stops, often at its first step in the second functional, once it is predicted to gain under 4 meV more in the first or 8 meV in the second, and that gain is counted. One that runs out of steps may have up to 50 meV left. The size correction (after Kumagai and Oba) uses a static permittivity of 16.8 to 18.2 by axis. Of three sites it is on the one that is lowest at a charge of +1, by 0.32 and 0.45 eV in PBEsol. Its other charges were started only there, and on another site its levels may differ. Of the four sites that P has, only three were calculated.", "As the Fermi level rises through the gap, the defect's charge seems to go from +1 to 0. (+1/0) is shallow: no deeper state of its electron was found, and a hydrogen-like model with a calculated band mass of 0.4 free-electron masses binds it by roughly 0.018 eV. No negative state was found to be stable in the gap.", "Counting from the valence-band top, the study from r²SCAN+rVV10's energies, in the same gap, has (+1/0) shallow, about 0.018 eV from the conduction-band bottom by a hydrogen-like model.", "At a charge of +1, its nearest Sn (at first 2.50 Å away) moves about 0.25 Å inwards.", "In HSE06 some of the charge is in a band at a charge of 0, so that state is left out.", "These further numbers aren't settled. A state at a charge of 0 isn't counted, since some of the charge is in a band. If it is counted, then by HSE06's own states, at +2, +1 and 0, (+1/0) lies 0.12 eV inside the conduction band. The energy of so spread an electron depends on the cell. At its one k-point, the perfect crystal's lowest empty level lies 0.25 eV above the conduction-band bottom, and the electron gains up to 0.04 eV by exchange with itself.", "The study in r²SCAN has these doubts, which the hybrid hasn't tested. A separate search, for the crystal's doping limits, found this defect lower, with a formation energy at the valence-band top of 1.54 eV at a charge of −1, though perhaps on another site. So a stable charge or a level may be missing or wrong here.", "The remaining notes are on the crystal's structure and ground state.", "At its size, the gap in r²SCAN+rVV10 is typically 20 to 40% too narrow, by our tests, and can be under half the real one."], "on_the_method": {"known_error": "This sort of defect wasn't checked systematically, but donors' levels deeper than 0.1 eV were 0.3 eV from measured ones on average, and anion vacancies' 0.5 eV."}}, "run_times": {"this_property": ["Our DFT code, r²SCAN single point (36 atoms, 10 k-points): 37 s on 4 vCPUs (AMD EPYC).", "Our DFT code, r²SCAN single point (36 atoms, 48 k-points): 29 s on 16 vCPUs (AMD EPYC).", "Our DFT code, r²SCAN single point with band energies, 3 runs (36 atoms, 10 k-points): from 17 s (bands at 10 k-points) to 42 s (bands at 43 k-points) on 16 vCPUs (AMD EPYC), summing to 78 s.", "Our DFT code, HSE06 single point with band energies (36 atoms, 6 k-points, bands at 3 k-points): 5.1 min on 32 vCPUs (AMD EPYC).", "Our DFT code, r²SCAN single point with band energies (36 atoms, 20 k-points, bands at 4 k-points): 21 s on 16 vCPUs (AMD EPYC).", "Our DFT code, r²SCAN DFPT Γ-point phonons, permittivity and Born charges with their ground state (36 atoms, 24 k-points, further k-points of its own for the field's response): 8.5 min on 16 vCPUs (AMD EPYC).", "pydefect, finite-size charge corrections, 12 runs: 2 to 4 s each on 4 vCPUs, summing to 33 s.", "Its runs, timed or not, include those on the perfect crystal, and the semilocal search for the defect's structures."]}}